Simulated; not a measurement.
{"material": "amorphous W₇₄B₂₆", "nominal_atomic_percent": {"B": 26.0, "W": 74.0}, "how_its_cells_were_made": "The learned potential PET-MAD-S 1.6 cooled 6 melts of about 100 atoms (starting temperature 4500 K) at 120 K/ps, with its pressure corrected to DFT's, to 45% of their starting temperature, and then to 300 K in a few ps. VASP, in r²SCAN at one k-point, without spin, then relaxed each glass's atoms and volume at 0 K. So fast a quench leaves more disorder than a real glass has, and the composition may really crystallise or unmix.", "cell": "Number 4 of 6. One cell's values scatter about the glass's.", "atoms_in_the_cell": {"B": 26, "W": 74}, "structure": {"method": "A learned potential's quench, relaxed in r²SCAN by VASP.", "cubic_cell_side_angstrom": 11.096, "positions_angstrom": {"B": [[3.89, 1.32, 6.8], [2.38, 8.78, 2.16], [1.48, 10.47, 10.02], [2.73, 6.85, 4.88], [6.39, 7.64, 4.05], [3.73, 9.86, 2.75], [4.86, 9.87, 8.8], [0.87, 2.06, 1.72], [6.79, 0.15, 0.87], [0.69, 2.98, 9.48], [10.05, 3.44, 4.21], [1.02, 0.13, 4.3], [11.03, 9.78, 9.54], [7.71, 2.51, 7.18], [9.16, 5.34, 1.66], [9.55, 5.51, 9.05], [7.45, 8.13, 2.61], [2.16, 5.33, 1.71], [1.45, 6.7, 10.06], [1.32, 3.26, 6.52], [9.47, 10.72, 9.83], [4.98, 4.22, 8.64], [9.07, 10.68, 3.72], [5.36, 7.04, 1.11], [4.46, 8.31, 7.9], [8.79, 2.16, 4.39]], "W": [[10.95, 9.61, 3.11], [3.17, 5.17, 6.66], [2.74, 2.95, 8.32], [8.48, 9.95, 1.65], [10.55, 2.92, 0.25], [5.49, 6.39, 7.66], [2.25, 7.5, 6.95], [2.94, 2.84, 2.12], [10.54, 6.0, 11.0], [10.15, 2.47, 6.31], [2.28, 9.13, 4.56], [8.46, 1.38, 0.0], [6.98, 5.84, 2.69], [9.48, 5.69, 4.0], [1.62, 0.98, 6.42], [0.77, 5.08, 5.3], [10.13, 1.29, 2.75], [8.43, 3.38, 2.46], [4.69, 0.77, 2.02], [4.23, 7.58, 3.19], [9.55, 3.23, 8.76], [2.68, 8.59, 9.28], [8.53, 0.66, 8.17], [4.15, 3.1, 10.56], [10.88, 0.06, 0.45], [3.39, 5.78, 9.32], [5.62, 1.13, 5.19], [1.77, 4.49, 10.88], [6.48, 9.17, 7.13], [5.72, 9.36, 1.44], [2.85, 4.95, 3.74], [6.63, 2.65, 9.37], [7.52, 7.35, 0.51], [5.85, 5.35, 10.46], [7.29, 0.89, 2.98], [0.72, 4.9, 8.24], [1.0, 9.68, 7.47], [0.21, 4.4, 2.39], [5.47, 3.3, 3.57], [4.5, 5.04, 1.73], [7.25, 9.99, 9.95], [9.76, 7.42, 2.14], [9.69, 5.75, 6.82], [8.0, 0.4, 5.58], [1.19, 7.03, 3.05], [0.89, 8.66, 0.4], [1.06, 2.45, 4.13], [5.5, 3.29, 6.72], [7.43, 6.66, 5.86], [1.81, 0.05, 2.21], [5.31, 8.04, 10.06], [0.07, 0.88, 8.74], [3.15, 7.1, 0.62], [5.87, 0.67, 7.8], [3.1, 0.31, 8.76], [8.32, 8.84, 4.51], [9.52, 8.68, 10.65], [8.25, 4.49, 10.88], [3.32, 3.0, 5.34], [10.76, 7.85, 5.45], [9.14, 9.03, 7.38], [5.23, 0.6, 10.45], [7.96, 7.18, 8.95], [3.33, 10.06, 0.3], [5.43, 9.76, 4.3], [7.71, 3.92, 5.19], [3.28, 0.58, 4.32], [5.18, 5.67, 4.82], [3.86, 10.02, 6.63], [7.46, 4.74, 8.05], [1.96, 1.57, 10.84], [6.23, 2.93, 1.04], [10.46, 10.72, 5.68], [10.97, 7.56, 8.71]]}}, "density": {"method": "The volume that VASP's r²SCAN gave after the learned potential's quench.", "known_error": "Against 31 measured amorphous metals it was 3% high on average, and its root-mean-square error in a change was 9%.", "g_per_cm3": 16.9}, "resistivity": {"method": "Calculated by the Kubo–Greenwood formula, in r²SCAN without spin, by our plane-wave PAW DFT code, at 500 eV on a shifted 3×3×3 mesh. The formula's delta function is broadened to a half-width of 0.1 eV at 1/e of its height. The conductivity is averaged over the axes. The structure is VASP's relaxed one, with no thermal motion, so the temperature enters only by the Fermi function. Spin–orbit coupling, localisation beyond the cell, and a real sample's impurities, voids and surfaces are left out.", "known_error": "It narrowly missed our bar on 93 measured amorphous metals with under 40% of Mn, Fe and Co. It was about 10% low on average, and the root-mean-square error of the logarithm was 26% (32% among films), against 53% for one constant. By a split made afterwards, the 71 that are based on transition metals give 21% against 28%, with 83% of clearly different pairs in the right order, where our bar is 85%. All ten that measure over 300 µΩ cm came out at 0.4 to 0.7 of that. Only one of the 93 held nitrogen, and none was a boride or phosphide of an early transition metal.", "at_300_k_microohm_cm": 147.0, "at_other_broadenings_microohm_cm": {"0.05 eV": 152.0, "0.2 eV": 148.0, "0.4 eV": 150.0}, "notes_on_the_results": {"cautions": ["Among the checked alloys that were calculated at 100 to 200 µΩ cm, one constant did as well as this method (22%), so a small difference from another such alloy may not be real."]}}, "density_of_states": {"method": "Our sums over the same levels, in r²SCAN without spin, by our plane-wave PAW DFT code, each broadened by exp(−x²/s²) with s = 0.15 eV, and counting both spins.", "known_error": "It wasn't checked against measurements. A measured Sommerfeld coefficient is larger than the bare one, by the electrons' coupling to vibrations and spins.", "at_the_fermi_level_per_ev_and_atom": 0.5}, "run_times": ["r²SCAN ground state and Kubo–Greenwood sums in our DFT code (100 atoms): 202 s on 16 vCPUs (AMD EPYC)."]}